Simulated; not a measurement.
{"formula": "SrNb2S4", "space_group": "Pbcm", "property": "band gap under pressure", "method": {"name": "r²SCAN, from cells of slightly less and more volume with the shape and atoms relaxed, at 0 K", "program": "dft", "known_error": "In our tests of r²SCAN on nine mostly stiff crystals without moments, the gap's dE/d ln V was on average 1.0 eV from the measured one and its dE/dP 7 meV per GPa, though a soft crystal's error per GPa can be many times that."}, "caution": "Some of these results are doubtful; see the notes after them.", "structure": {"cell": {"a": 5.887, "b": 14.852, "c": 6.786}, "sites": [["Sr", "4d", 0.1886, 0.0027, 0.25], ["Nb", "4c", 0.3355, 0.25, 0], ["Nb", "4d", 0.1684, 0.7504, 0.25], ["S", "4d", 0.4924, 0.6459, 0.25], ["S", "4d", 0.5051, 0.8548, 0.25], ["S", "8e", -0.0004, 0.1451, 0.5006]], "relaxed_in": "r²SCAN", "starting_structure": "a guess, made by putting other elements into another crystal's structure, and relaxing or resizing it with learned potentials"}, "values": {"gap_slope_with_pressure_meV_per_GPa": 13.7, "gap_slope_with_log_volume_eV": -1.13, "least_direct_gap_slope_with_log_volume_eV": null, "hydrostatic_bulk_modulus_GPa": 83.0}, "ground_state": {"method": "r²SCAN", "program": "dft", "energy_above_hull_meV_per_atom": 0, "band_gap_eV": 0.79, "magnetic_order": "none"}, "notes_on_the_results": {"notes": ["With 2% less and more volume (steps of 0.02 in ln V), and the shape and atoms relaxed, the pressure changes by +1.73 and −1.59 GPa, which is a bulk modulus of 83.0 GPa. Each 1% of volume changes a by 0.30%, b by 0.39% and c by 0.32%.", "The r²SCAN gap changes by +22 meV when squeezed and by −24 meV when stretched, so dE/d ln V is −1.13 eV and dE/dP is 13.7 meV per GPa.", "The least direct gap changes by +2 meV when squeezed and by −18 meV when stretched. Those make no single slope. The squeezed side alone gives a dE/d ln V of −0.11 eV and the stretched side −0.90, and neither counts as a result.", "The remaining notes are on the crystal's structure and ground state.", "At its size, the gap in r²SCAN is typically 20 to 40% too narrow, by our tests, and can be under half the real one."]}, "run_times": {"this_property": ["r²SCAN relaxation in a fixed cell, 6 runs (28 atoms, 72 k-points): from 21 s (1 step) to 51 s (5 steps) on 16 vCPUs (AMD EPYC), summing to 3.3 min.", "r²SCAN single point with band energies, 3 runs (28 atoms, 48 k-points): from 22 s (bands at 27 k-points) to 29 s (bands at 46 k-points) on 16 vCPUs (AMD EPYC), summing to 75 s.", "Together these used 73 vCPU-minutes."]}}